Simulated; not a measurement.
{"formula": "Mg3[BPO4(OH)3]2·6H2O", "space_group": "P-1", "property": "spin–orbit splittings at the band edges", "method": {"name": "r²SCAN with spin–orbit coupling", "program": "dft", "known_error": "In our tests on 11 semiconductors with no atom heavier than tellurium, r²SCAN's split-off energies were typically 5% under the measured ones (in Carrier and Wei, arXiv:cond-mat/0403409), while its gaps are usually too narrow, and its spin splittings have had only one test against measurement (Sakano et al., arXiv:1205.3005)."}, "notes": ["The bands, and so the gap, were made self-consistent with spin–orbit coupling, with no atom moved.", "The crystal has an inversion, which with time reversal keeps every level twofold, so no band's spins are split.", "Coordinates of k are in the reciprocal axes of the conventional cell.", "The remaining notes are on the crystal's structure and ground state.", "The gap in r²SCAN+rVV10 is typically 20 to 30% too narrow, by our tests."], "values": {"r²SCAN_gap_without_the_coupling_eV": 5.96, "r²SCAN_gap_with_the_coupling_eV": 5.96, "valence_top_at": "near k = (0.42, 0.46, −0.38)", "conduction_bottom_at": "Γ", "valence_spin_splitting_meV": 0, "valence_spin_splitting_coefficient_α_eV_Å": 0, "conduction_spin_splitting_meV": 0, "conduction_spin_splitting_coefficient_α_eV_Å": 0}, "structure": {"cell": {"a": 6.25, "b": 6.286, "c": 9.689, "alpha": 83.33, "beta": 83.95, "gamma": 73.34}, "sites": [["Mg", "1a", 0, 0, 0], ["Mg", "2i", 0.3196, 0.3357, 0.3336], ["H", "2i", 0.1368, 0.3416, 0.8465], ["H", "2i", 0.1468, 0.1548, 0.5682], ["H", "2i", 0.158, 0.3869, 0.5998], ["H", "2i", 0.2962, 0.6878, 0.1228], ["H", "2i", 0.3156, 0.6751, 0.4642], ["H", "2i", 0.3464, 0.1352, 0.8546], ["H", "2i", 0.3224, 0.3378, 0.0502], ["H", "2i", 0.4435, 0.6669, 0.8967], ["H", "2i", 0.5161, 0.9065, 0.3655], ["B", "2i", 0.236, 0.8739, 0.2873], ["P", "2i", 0.1367, 0.7551, 0.7218], ["O", "2i", 0.0114, 0.0132, 0.3391], ["O", "2i", 0.0131, 0.5788, 0.7115], ["O", "2i", 0.1716, 0.7678, 0.8741], ["O", "2i", 0.2146, 0.216, 0.9099], ["O", "2i", 0.2298, 0.8441, 0.1405], ["O", "2i", 0.2382, 0.26, 0.5448], ["O", "2i", 0.2806, 0.6612, 0.3692], ["O", "2i", 0.3551, 0.7116, 0.631], ["O", "2i", 0.4025, -0.0058, 0.3035], ["O", "2i", 0.3914, 0.3947, 0.1187]], "relaxed_in": "r²SCAN+rVV10", "starting_structure": "a measured one from the Crystallography Open Database"}, "ground_state": {"method": "r²SCAN+rVV10", "program": "dft", "energy_above_hull_meV_per_atom": 0, "magnetic_order": "none"}, "notes_on_the_results": {"notes": ["Without the coupling, neither edge is a threefold level that lies clear of the other bands, so no split-off energy is given."]}, "run_times": {"this_property": ["r²SCAN single point, 2 runs (45 atoms): 8 s (32 k-points) and 20 s (108 k-points) on 16 vCPUs (AMD EPYC).", "r²SCAN single point with band energies, 3 runs (45 atoms, 32 k-points): from 10 s (bands at 15 k-points) to 25 s (bands at 134 k-points) on 16 vCPUs (AMD EPYC), summing to 48 s.", "r²SCAN+SOC single point with band energies (45 atoms, 32 k-points, with a search for the band edges over many further k-points): 25 s on 16 vCPUs (AMD EPYC).", "Together these used 27 vCPU-minutes."]}}